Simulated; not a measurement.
{"formula": "Y(CN2)F", "space_group": "P2_1/m", "property": "point defect", "of": {"defect": "interstitial Y"}, "method": {"name": "HSE06 supercell at one k-point, with the atoms held where r²SCAN left them after a search in PBEsol, and corrected for its size", "program": "VASP 6.6.1, with our DFT code for the band gap and the permittivities, and pydefect 0.10.1 for the correction"}, "notes": ["Charges from +3 to −3 were calculated, in a supercell of 80 atoms whose images lie 10.5 Å apart. There, at one mean-value k-point, away from Γ, VASP relaxed 19 defect structures with PBEsol, and then, with r²SCAN, the best at each charge that the defect held. A relaxation stops, often at its first step in the second functional, once it is predicted to gain under 4 meV more in the first or 8 meV in the second, and that gain is counted. One that runs out of steps may have up to 50 meV left. The size correction (after Kumagai and Oba) uses a static permittivity of 8.2 to 13.9 by axis.", "Each charge's spin was chosen at a k-point that splits degenerate levels, and in PBEsol unless another came close there, so a higher one may be the true one. Only its likeliest places were calculated, so a lower one may have been missed. Only the nearest neighbours are listed, so longer bonds may be left out.", "The remaining notes are on the crystal's structure and ground state.", "The gap in r²SCAN is typically 20 to 30% too narrow, by our tests."], "caution": "Some of these results are doubtful; see the notes after them.", "values": {"host_band_gap_eV": 4.56, "stable_charges": null, "transition_levels": [{"charges": "+3/+1", "above_valence_band_eV": 2.49, "below_conduction_band_eV": 2.07}, {"charges": "+1/0", "above_valence_band_eV": 3.56, "below_conduction_band_eV": 0.99}, {"charges": "0/-3", "above_valence_band_eV": null, "below_conduction_band_eV": null}]}, "structure": {"cell": {"a": 5.421, "b": 3.504, "c": 6.452, "beta": 97.38}, "sites": [["Y", "2e", 0.1443, 0.25, 0.2687], ["C", "2e", 0.3517, 0.25, 0.8318], ["N", "2e", 0.1381, 0.25, 0.8803], ["N", "2e", 0.5595, 0.25, 0.7831], ["F", "2e", 0.8346, 0.25, 0.4867]], "relaxed_in": "r²SCAN", "starting_structure": "a calculated one from the Alexandria database"}, "ground_state": {"method": "r²SCAN", "program": "our DFT code", "energy_above_hull_meV_per_atom": 12, "magnetic_order": "none"}, "notes_on_the_results": {"notes": ["VASP then ran HSE06 on seven of the defect's structures and on the perfect cell, with the atoms held. Those are the states that were stable in r²SCAN or might become so, and the hybrid hasn't tested any other charge. The valence-band top is the perfect cell's highest level, moved by r²SCAN's step from its k-point to the true top, and the gap of 4.6 eV is HSE06's by our DFT code.", "The study in r²SCAN has these doubts. The closed shell at a charge of −1 came out unstable beside a stable open one, from whose structure it wasn't started. So a lower form or spin of it may have been missed, and its energy and levels aren't settled. The hybrid ran only on its structures, so a level beside a charge of −1 isn't settled here either.", "As the Fermi level rises through the gap, the defect's charge seems to go from +3 to +1, then 0, then −3. (+3/+1) lies 2.49 eV above the valence-band top and 2.07 eV below the conduction-band bottom. It takes more than one electron at once (negative U), and there the charge +2 lies 0.43 eV higher. (+1/0) lies 3.56 eV above the valence-band top and 0.99 eV below the conduction-band bottom. (0/−3) isn't settled, and came out 4.43 eV above the valence-band top and 0.12 eV below the conduction-band bottom. It takes more than one electron at once (negative U), and there the charge −1 lies 0.52 eV higher and −2 lies 0.47 eV higher.", "Counting from the valence-band top, the study from r²SCAN's energies, in the same gap, has (+3/+1) at 2.50 eV; (+1/0) at 3.45 eV; (0/−3) at 4.39 eV. Not all of that study's levels are settled.", "At a charge of +3, it has 3 F at 2.17 to 2.39 Å, 6 N at 2.40 to 2.78 Å and 2 C at 2.45 Å, and one Y atom has moved 1.5 Å away from it. At a charge of +1, it has 2 F at 2.18 to 2.36 Å, 6 N at 2.22 to 2.80 Å and 2 C at 2.50 to 2.56 Å, and one Y atom has moved 1.4 Å away from it. At a charge of 0, with one unpaired electron and 36% of the atoms' spin on one C and one N, it has 5 N at 2.18 to 2.63 Å, 2 F at 2.19 to 2.42 Å and 2 C at 2.51 to 2.55 Å, and one Y atom has moved 1.4 Å away from it. At a charge of −3, it has 6 N at 2.23 to 2.38 Å, 3 C at 2.51 to 2.57 Å and 1 F at 2.64 Å, and 3 C atoms have moved 0.6 to 0.7 Å away from it.", "That near the conduction-band bottom, and at so high a charge, (0/−3) may not lie in the gap at all, given the error of the correction for the cell's size.", "HSE06 often makes so wide a gap too narrow, by a few tenths of an eV or, in the widest, by over 2 eV, so levels may lie further from one edge or both than is given, and one just inside the true gap may be missed."], "on_the_method": {"known_error": "This sort of defect wasn't checked systematically, but donors' levels deeper than 0.1 eV were 0.3 eV from measured ones on average, and anion vacancies' 0.5 eV."}}, "run_times": {"this_property": ["Our DFT code, r²SCAN single point (10 atoms, 80 k-points): 6 s on 4 vCPUs (Intel Xeon).", "Our DFT code, HSE06 single point with band energies (10 atoms, 48 k-points, bands at 1 k-point): 19 s on 16 vCPUs (AMD EPYC).", "Our DFT code, r²SCAN single point with band energies (10 atoms, 160 k-points, bands at 4 k-points): 9 s on 4 vCPUs (Intel Xeon).", "Our DFT code, r²SCAN DFPT Γ-point phonons, permittivity and Born charges with their ground state (10 atoms, 80 k-points, further k-points of its own for the field's response): 14 s on 16 vCPUs (AMD EPYC).", "pydefect, finite-size charge corrections, 28 runs: 1 to 4 s each on 4 vCPUs, summing to 69 s.", "Its runs, timed or not, include those on the perfect crystal, and the semilocal search for the defect's structures."]}}